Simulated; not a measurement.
{"formula": "FeCo7", "space_group": "Cmmm", "property": "relaxed structure and formation energy", "method": {"name": "r²SCAN", "program": "dft", "known_error": "On magnetic metals in our tests, it missed measured formation enthalpies by 0.08 eV per atom and volumes by 2% on average. Its competing phases and elements may have used one too. Put on one zero, their energies agreed within 0.13 meV per atom in nine of ten, but about one magnetic run in fifty ended in another state."}, "notes": ["A learned potential took the relaxation's first steps, and DFT finished it. No distortion of lower symmetry was looked for, except any that an order of spins or orbitals brings, so the crystal may be unstable against one.", "The hull is built from a list of measured and predicted phases of these elements, in the same method. Most of those were relaxed by a learned potential and then loosely by DFT, which in a few left the potential's cell as it was.", "In our tests the cohesive energies of 22 transition metals missed by 0.4 eV per atom on average, and a compound carries its elements' errors in proportion.", "The states at the Fermi level are averaged over about 0.1 eV.", "A label such as Co1 counts that element's sites, in the structure's order.", "The formation energy is relative to ferromagnetic bcc Fe and ferromagnetic fcc Co (lower in r²SCAN than its usual form).", "r²SCAN puts the magnetic metals Cr, Fe and Co too low in energy beside many of their compounds, so one that has been made can seem unstable, most of all where that element is among its competing phases. In our tests, the formation energies of CoSb, Co₂P, Zr₂Co, HfCo₂, FeGe, FeSi and Cr₃Si lay about 0.1 to 0.2 eV per atom above measured ones, but those of Pt's alloys with Cr or Fe (CrPt₃, FePt, FePt₃ and Fe₃Pt) lay about as far below.", "r²SCAN can give a metal moments that are too large, or that the real one lacks, and can choose the wrong order."], "structure": {"cell": {"a": 4.971, "b": 9.956, "c": 3.539}, "sites": [["Fe", "2a", 0, 0, 0], ["Co", "2b", 0.5, 0, 0], ["Co", "4i", 0, 0.253, 0], ["Co", "8q", 0.2473, 0.3735, 0.5]], "relaxed_in": "r²SCAN", "before_relaxation": {"source": "a calculated one from the Alexandria database", "space_group": "Cmmm", "cell": {"a": 5.014, "b": 10.023, "c": 3.512}, "sites": [["Fe", "2a", 0, 0, 0], ["Co", "2b", 0.5, 0, 0], ["Co", "4i", 0, 0.2532, 0], ["Co", "8q", 0.2469, 0.3735, 0.5]]}}, "values": {"formation_energy_eV_per_atom": -0.011, "energy_above_hull_meV_per_atom": 44, "cohesive_energy_eV_per_atom": 4.73, "band_gap_eV": 0.0, "states_at_fermi_level_per_eV_per_atom": 0.56, "unenhanced_sommerfeld_coefficient_mJ_per_K2_per_mol_of_atoms": 1.31, "density_g_per_cm3": 8.88, "volume_Å3_per_atom": 10.95, "magnetic_order": "ferromagnetic", "kind_of_order_is_decided_in_this_method": true, "net_moment_μB_per_formula_unit": 15.63, "dimensions_of_bonding": 3, "is_polar": false, "nearest_neighbours_Å": {"Co–Co": 2.46, "Fe–Co": 2.49}, "neighbours": {"Fe": "12 Co (2 at 2.49, 8 at 2.51 and 2 at 2.52 Å) [cuboctahedron]", "Co1": "10 Co (2 at 2.46 and 8 at 2.50 Å) and 2 Fe at 2.49 Å [cuboctahedron]", "Co2": "11 Co at 2.46 to 2.51 Å and 1 Fe at 2.52 Å [cuboctahedron]", "Co3": "10 Co at 2.46 to 2.52 Å and 2 Fe at 2.51 Å [cuboctahedron]"}, "shortest_distances_of_other_pairs_Å": {"Fe–Fe": 3.54}, "lowest_mixture_of_other_formulas": [{"formula": "Co", "share_of_atoms": 0.708}, {"formula": "Fe3Co4", "space_group": "I4/mmm", "share_of_atoms": 0.292, "formation_energy_eV_per_atom": -0.189, "structure_is_from": "Alexandria"}], "energy_above_that_mixture_meV_per_atom": 44}, "notes_on_the_results": {"notes": ["Another structure of this formula, one from Alexandria in space group Fm-3m, lies 1 meV per atom below the crystal, which counts as a tie, and has nearly the same volume."]}, "run_times": {"relaxation_and_ground_state": ["The learned potential PET-OMat, first guess at the structure, which DFT may not use (8 atoms): 15 s on 4 vCPUs (AMD EPYC).", "r²SCAN single point, 9 runs (8 atoms): from 8 s (120 k-points, spin-polarised) to 31 s (504 k-points, spin-polarised, light settings) on 4 vCPUs (AMD EPYC), summing to 2.7 min.", "r²SCAN single point, 29 runs (spin-polarised): from 10 s (16 atoms, 252 k-points, light settings) to 28 s (16 atoms, 240 k-points, light settings) on 16 vCPUs, summing to 8.2 min.", "r²SCAN relaxation, 4 runs (spin-polarised): from 20 s (16 atoms, 224 k-points, 3 steps) to 60 s (16 atoms, 256 k-points, 7 steps) on 16 vCPUs (AMD EPYC), summing to 2.1 min.", "r²SCAN single point, with its SCF unconverged, 2 runs (8 atoms, 504 k-points, spin-polarised, light settings): 3.5 to 3.8 min each on 4 vCPUs (AMD EPYC).", "r²SCAN single point, 2 runs (8 atoms, 504 k-points, spin-polarised, light settings): 93 s to 2.5 min each on 16 vCPUs.", "r²SCAN single point (8 atoms, 504 k-points, spin-polarised, light settings): 36 s on 4 vCPUs (AMD EPYC).", "r²SCAN single point with band energies (8 atoms, 960 k-points, bands at 393 k-points, spin-polarised): 24 s on 16 vCPUs (AMD EPYC).", "Together these used 4.7 vCPU-hours."]}}